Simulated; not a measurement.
{"formula": "Tm4Os7Ge6", "space_group": "Im-3m", "property": "electric field gradients and quadrupole couplings", "method": {"name": "r²SCAN", "program": "our DFT code", "known_error": "These runs use our DFT code's usual PAW data, as the ground state did."}, "notes": ["The gradients are for atoms at rest. Vzz is the tensor's principal value of largest size. A coupling is the size of eQVzz/h, for the isotope's tabulated quadrupole moment Q (Stone, IAEA, INDC(NDS)-0833, 2021). A site's number counts its element's sites in the structure's order.", "Spin–orbit coupling is left out, which can move the gradients at and beside Os. In our tests it moved some heavy elements' by next to nothing, and Bi's in Bi₂Se₃ by over half.", "The gradients are those of the magnetic state, whose order, uneven filling of the orbitals or slight distortion can give a site a gradient or an asymmetry that the structure's symmetry forbids. Where it makes a site's atoms differ, the largest is given. An NQR line leaves out the hyperfine field of that order, which would split it.", "In our tests on five metals of lanthanides with 4f in the core, each relaxed in both codes, our DFT code's and VASP's gradients at atoms other than the lanthanide and Pt differed by up to a quarter, and small ones and their asymmetries by more.", "Any hyperfine field from the 4f moments of Tm is left out.", "The remaining notes are on the crystal's structure and ground state.", "Tm is calculated as trivalent, with its 4f electrons held in the core, so their moment and levels are left out. Its PAW file is pslibrary's, regenerated with an added f projector that was set by agreement with VASP.", "The ground state's values with spin–orbit coupling are our DFT code's without it, plus the changes that VASP finds in r²SCAN, since our DFT code can't add it with our PAW files that hold 4f electrons in the core.", "r²SCAN can give a metal moments that are too large, or that the real one lacks, and can choose the wrong order."], "caution": "Some of these results are doubtful; see the notes after them.", "values": {"sites": {"Tm": {"Vzz_1e21_V_per_m2": null}, "Os1": {"Vzz_1e21_V_per_m2": 0.0}, "Os2": {"Vzz_1e21_V_per_m2": -1.39, "asymmetry": 0.0, "Vzz_axis": "along ⟨100⟩", "isotope": "189Os", "quadrupole_coupling_size_MHz": 28.8, "highest_NQR_line_MHz": 14.4}, "Ge": {"Vzz_1e21_V_per_m2": -0.4, "asymmetry": 0.0, "isotope": "73Ge", "quadrupole_coupling_size_MHz": 1.92, "highest_NQR_line_MHz": 0.32}}}, "structure": {"cell": {"a": 8.27}, "sites": [["Tm", "8c", 0.25, 0.25, 0.25], ["Os", "2a", 0, 0, 0], ["Os", "12d", 0.25, 0, 0.5], ["Ge", "12e", 0.3109, 0, 0]], "relaxed_in": "r²SCAN", "starting_structure": "a calculated one from the Materials Project"}, "ground_state": {"method": "r²SCAN", "program": "our DFT code", "energy_above_hull_meV_per_atom": 8, "magnetic_order_without_4f_moments": "ferromagnetic", "kind_of_order_is_decided_in_this_method": false}, "notes_on_the_results": {"notes": ["In 10²¹ V/m², Vzz comes out as +31.0 (asymmetry 0.00) at Tm. That isn't given as a value, since the 4f electrons are frozen as a round shell, which leaves out their own gradient.", "By Löwdin's projections in our DFT code, Os2's d orbitals hold 7.08 electrons, and dxy + dx²−y² − (dxz + dyz)/2 − dz² is +0.28, with z along the axis of Vzz. These counts move charge from anions to cations, so they compare only between sites with like neighbours, and to about 0.03 electron. A positive imbalance makes Vzz more positive, but uneven p orbitals, which aren't counted, often outweigh it.", "At Ge, a coarser mesh of k-points may change the gradient by up to a quarter, or by 0.04 × 10²¹ V/m² where it is small.", "We haven't compared a gradient at Os2 with measurement, so the known error doesn't cover it."]}, "run_times": {"this_property": ["Our DFT code, r²SCAN single point with electric field gradients (17 atoms, 9×9×9 k-mesh, spin-polarised): 2.4 min on 4 vCPUs (Intel Xeon).", "Our DFT code, r²SCAN single point with electric field gradients on a coarser k-mesh as a check (17 atoms, 7×7×7 k-mesh, spin-polarised): 2.5 min on 4 vCPUs (Intel Xeon).", "Our DFT code, r²SCAN single point (17 atoms, 7×7×7 k-mesh, spin-polarised): 34 s on 16 vCPUs (AMD EPYC).", "Together these used 29 vCPU-minutes."]}}